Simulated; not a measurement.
{"formula": "C14H4N2O8Zn2", "space_group": "P4_2/mnm", "property": "Bader charges", "method": {"name": "r²SCAN+rVV10, with Bader's analysis of the density", "program": "our DFT code", "known_error": "In our tests on over 100 crystals, our DFT code's and VASP's mean charges of an element differed by 0.01 e in the median, and by about 0.3 e at most, in perchlorates, where our DFT code's match a calculation with all the electrons."}, "notes": ["Sites are numbered by element in the order of the structure's list, and are given only where an element's atoms differ by 0.05 e or more.", "A Bader charge is not an oxidation state: in a salt it's usually smaller, and in an alloy it also counts how the atoms share the space.", "Our own script averages the atoms' charges, and gives any maximum of the density on a bond between two like atoms of a non-metal or metalloid to those atoms.", "The remaining notes are on the crystal's structure and ground state.", "The gap in r²SCAN+rVV10 is typically 20 to 30% too narrow, by our tests."], "structure": {"cell": {"a": 7.07, "c": 19.797}, "sites": [["Zn", "4e", 0, 0, 0.2222], ["C", "4e", 0, 0, 0.4626], ["C", "8j", 0.1152, 0.1152, 0.356], ["C", "8j", 0.1198, 0.1198, 0.4259], ["C", "8j", 0.2355, 0.2355, 0.3103], ["O", "8j", 0.2147, 0.2147, 0.2481], ["O", "8j", 0.3482, 0.3482, 0.3393], ["N", "4e", 0, 0, 0.3229], ["H", "8j", 0.2171, 0.2171, 0.4495]], "relaxed_in": "r²SCAN+rVV10", "starting_structure": "a measured one from the Crystallography Open Database"}, "values": {"mean_charges_e": {"Zn": 1.38, "C": 0.67, "O": -1.24, "N": -1.35, "H": 0.1}, "charges_of_unlike_sites_e": {"C1": 0.01, "C2": 0.58, "C3": 0.0, "C4": 1.78}, "mean_basin_volumes_Å3": {"Zn": 10.1, "C": 8.7, "O": 17.4, "N": 12.3, "H": 6.0}}, "ground_state": {"method": "r²SCAN+rVV10", "program": "our DFT code", "energy_above_hull_meV_per_atom": 201, "magnetic_order": "none"}, "notes_on_the_results": {"notes": ["The basins leave out 33% of the cell, where the density is under 0.001 electrons per bohr³."]}, "run_times": {"this_property": ["Our DFT code, r²SCAN+rVV10 single point with Bader charges (60 atoms, 50 k-points): 50 s on 16 vCPUs (AMD EPYC)."]}}